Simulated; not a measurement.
{"formula": "Y2ZrIr4Ge3", "space_group": "P-4m2", "property": "Mössbauer parameters", "of": {"nucleus": "193Ir"}, "method": {"name": "r²SCAN", "program": "dft", "known_error": "These runs use's own PAW data, which differ from the ground state's."}, "notes": ["Spin–orbit coupling is left out, which can move the gradients at and beside Ir. In our tests it moved some heavy elements' by next to nothing, and Bi's in Bi₂Se₃ by over half."], "structure": {"cell": {"a": 4.107, "c": 10.959}, "sites": [["Y", "2g", 0, 0.5, 0.2705], ["Zr", "1a", 0, 0, 0], ["Ir", "1c", 0.5, 0.5, 0.5], ["Ir", "1d", 0, 0, 0.5], ["Ir", "2g", 0, 0.5, 0.848], ["Ge", "1b", 0.5, 0.5, 0], ["Ge", "2g", 0, 0.5, 0.6263]], "relaxed_in": "r²SCAN", "starting_structure": "a calculated one from the Alexandria database"}, "values": {"sites": {"Ir1": {"isomer_shift_mm_per_s": -0.4, "quadrupole_splitting_mm_per_s": 2.33, "Vzz_1e21_V_per_m2": 15.1, "asymmetry": 0, "Vzz_axis": "along c"}, "Ir2": {"isomer_shift_mm_per_s": -0.41, "quadrupole_splitting_mm_per_s": 1.96, "Vzz_1e21_V_per_m2": 12.7, "asymmetry": 0, "Vzz_axis": "along c"}, "Ir3": {"isomer_shift_mm_per_s": 1.2, "quadrupole_splitting_mm_per_s": 5.74, "Vzz_1e21_V_per_m2": 37.0, "asymmetry": 0.17, "Vzz_axis": "at right angles to c"}}, "mean_isomer_shift_mm_per_s": 0.4}, "ground_state": {"method": "r²SCAN", "program": "dft", "energy_above_hull_meV_per_atom": 53, "magnetic_order": "none"}, "notes_on_the_results": {"notes": ["The parameters are for atoms at rest. Velocities are for the γ ray of 73 keV. The splitting has the sign of eQVzz, for the ground level's tabulated quadrupole moment Q of +751 mb (Stone, IAEA, INDC(NDS)-0833, 2021). A site's number counts its element's sites in the structure's order.", "By Löwdin's projections in the DFT code, Ir1's d orbitals hold 8.12 electrons, and dxy + dx²−y² − (dxz + dyz)/2 − dz² is −0.18, with z along the axis of Vzz; Ir2's d orbitals hold 8.09 electrons, and dxy + dx²−y² − (dxz + dyz)/2 − dz² is −0.10, with z along the axis of Vzz; Ir3's d orbitals hold 8.12 electrons, and dxy + dx²−y² − (dxz + dyz)/2 − dz² is −0.05, with z along the axis of Vzz. These counts move charge from anions to cations, so they compare only between sites with like neighbours, and to about 0.03 electron. A positive imbalance makes Vzz more positive, but uneven p orbitals, which aren't counted, often outweigh it.", "The isomer shift is against Ir metal, from the density at the nucleus by a straight line that is fitted to the measured shifts of 7 sites. So few sites make the known error itself unsure, and five of them are complex ions, which we calculated in salts of our own choice."]}, "run_times": {"this_property": ["r²SCAN single point with electric field gradients (10 atoms, 2,250 k-points): 2.1 min on 4 vCPUs (Intel Xeon).", "r²SCAN single point with electric field gradients on a coarser k-mesh as a check (10 atoms, 968 k-points): 70 s on 4 vCPUs (Intel Xeon).", "r²SCAN single point (10 atoms, 486 k-points): 45 s on 4 vCPUs (AMD EPYC).", "Together these used 16 vCPU-minutes."]}}